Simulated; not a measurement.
{"formula": "Cu3Ni(OH)6Cl2", "space_group": "R-3m", "property": "magnetic ground state among collinear orders", "method": {"name": "r²SCAN+U (U = 2.4 eV on Ni)", "program": "dft", "known_error": "On oxides and halides with a U in our tests, it told rightly whether a magnet has a net moment or is an antiferromagnet in 158 of 184, missed measured ordered moments by 0.3 μB on average, and gave an order to 10 of 11 that really have none. Its competing phases and elements may have used one too. Put on one zero, their energies agreed within 0.13 meV per atom in nine of ten, but about one magnetic run in fifty ended in another state."}, "notes": ["The moments are spins alone, and a site's is that within a sphere whose radius is about 0.4 of its atom's shortest bond."], "caution": "Some of these results are doubtful; see the notes after them.", "structure": {"cell": {"a": 6.879, "c": 13.688}, "sites": [["Cu", "9d", 0.5, 0, 0.5], ["Ni", "3a", 0, 0, 0], ["O", "18h", 0.1254, 0.8746, 0.1057], ["H", "18h", 0.1332, 0.8668, 0.5905], ["Cl", "6c", 0, 0, 0.3121]], "relaxed_in": "r²SCAN+U (U = 2.4 eV on Ni)", "starting_structure": "a calculated one from the Materials Project"}, "values": {"magnetic_order": "antiferromagnetic", "kind_of_order_is_decided_in_this_method": false, "net_moment_μB_per_formula_unit": 0.0, "site_moments_μB": {"Cu": [0.68, -0.68], "Ni": [1.71, -1.71], "O": [0.08, -0.08, 0.02, -0.02]}, "list_of_orders": [{"order": "the ground state's order (spins opposed in 1/3 of the Cu–Ni pairs at 3.03 Å and 1/3 of the Cu–Cu pairs at 5.00 Å)", "energy_meV_per_magnetic_atom": -17.1}, {"order": "spins opposed in half of the Cu–Ni pairs at 3.03 Å and 1/3 of the Cu–Cu pairs at 5.00 Å", "energy_meV_per_magnetic_atom": -17.1}, {"order": "spins opposed in 1/3 of the Cu–Ni pairs at 3.03 Å and 2/3 of the Cu–Cu pairs at 5.00 Å", "energy_meV_per_magnetic_atom": -16.7}, {"order": "parallel spins", "energy_meV_per_magnetic_atom": 0}, {"order": "Cu opposed to Ni (spins opposed in all of the Cu–Ni pairs at 3.03 Å and none of the Cu–Cu pairs at 5.00 Å)", "energy_meV_per_magnetic_atom": 3.1}]}, "ground_state": {"method": "r²SCAN+U", "program": "dft", "energy_above_hull_meV_per_atom": 0}, "notes_on_the_results": {"notes": ["By their coarse meshes of k-points, the list's energies can be several meV off.", "The magnetic order is undecided, since the lowest states are too close to rank with confidence. One of them has a net moment of 1.0 μB per formula unit, and the values are for another. Spins are opposed in 1/3 of the Cu–Ni pairs at 3.02 Å and in 2/3 of the Cu–Cu pairs at 3.44 Å. The spins form (110) layers 1.7 Å apart, two up and two down.", "This is the lowest state found from ten collinear starts. The list's distances and energies, per Cu or Ni atom, are from rougher runs with fewer k-points, on the structure relaxed from parallel spins. With the two compared states relaxed and with the full k-points, this state lies 19.2 meV per Cu or Ni atom below parallel spins. The list leaves out further states, from −16.0 up.", "By our own fit to the orders' energies, the couplings compete. So a non-collinear order, which this search leaves out, is likely to be lower.", "In its magnetic order, a distortion shifts atoms by up to 0.02 Å, which is averaged out in the structure that is given.", "The crystal has moments on Cu, which has no U, and in our tests on such compounds the gap in r²SCAN+U was typically a third of HSE06's."]}}